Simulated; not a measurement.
{"formula": "Cu3P11", "space_group": "Cm", "property": "dielectric response", "method": {"name": "r²SCAN perturbation theory, at 0 K", "program": "dft", "known_error": "In our tests against measurements, in r²SCAN, electronic permittivities over 5, in transition metals' compounds, were typically 16% too high (12 crystals), and static ones under 20 in those compounds were 13% off (10, mostly measured at room temperature)."}, "notes": ["In our tests on crystals that have gaps under 1.5 eV and no Pb or Bi, the electronic permittivity was up to 40% off.", "Our six compounds of Cu had electronic permittivities 15 to 38% too high.", "The indices and the reflectance, at normal incidence, hold well below the gap and above the vibrations, and the polarisability is by Clausius and Mossotti's relation. A single permittivity is a mean over directions, and the single index and the reflectance follow from the mean electronic permittivity. The principal indices are listed lowest first, and the birefringence is their spread.", "Tensors have x along a and y in the plane of a and b, and a Born tensor is that of the atom at its site's listed position, with a row for each direction of the field. An element's sites are numbered in the structure's order.", "The listed frequencies are harmonic, at Γ and transverse, with each degenerate set given once. Stability away from Γ wasn't calculated.", "The static permittivity is for a cell that keeps its shape, so it leaves out any part from a piezoelectric strain."], "caution": "Some of these results are doubtful; see the notes after them.", "values": {"static_permittivity": 12.8, "electronic_permittivity": 12.5, "ionic_permittivity": 0.37, "refractive_index": 3.53, "principal_refractive_indices": [3.481, 3.546, 3.57], "birefringence": 0.088, "reflectance_below_the_gap": 0.312, "electronic_polarisability_Å3_per_formula_unit": 47.7, "static_permittivity_tensor": [[12.4, 0, 0.5], [0, 12.9, 0], [0.5, 0, 13.2]], "electronic_permittivity_tensor": [[12.2, 0, 0.2], [0, 12.6, 0], [0.2, 0, 12.6]], "born_charges_e": [{"site": "Cu1", "mean": 0.18, "tensor": [[0.12, 0, 0.27], [0, -0.23, 0], [0.24, 0, 0.65]]}, {"site": "Cu2", "mean": 0.15, "tensor": [[0.21, 0, 0.21], [0, -0.16, 0], [0.25, 0, 0.39]]}, {"site": "Cu3", "mean": -0.1, "tensor": [[0.01, 0, 0.28], [0, -0.54, 0], [0.23, 0, 0.22]]}, {"site": "P1", "mean": -0.41, "tensor": [[-0.01, 0, -0.43], [0, -0.64, 0], [-0.41, 0, -0.59]]}, {"site": "P2", "mean": -0.64, "tensor": [[-0.42, 0, -0.45], [0, -0.51, 0], [-0.27, 0, -0.99]]}, {"site": "P3", "mean": -0.73, "tensor": [[-0.7, 0, -0.38], [0, -0.71, 0], [-0.81, 0, -0.77]]}, {"site": "P4", "mean": 0.12, "tensor": [[-0.07, 0.13, -0.01], [-0.01, 0.52, 0], [-0.06, 0.34, -0.09]]}, {"site": "P5", "mean": 0.35, "tensor": [[-0.1, 0.24, 0], [0.12, 0.77, 0.5], [0.29, 0.42, 0.37]]}, {"site": "P6", "mean": 0.01, "tensor": [[0.45, 0.2, -0.14], [0.59, -0.57, -0.3], [-0.13, 0, 0.14]]}, {"site": "P7", "mean": 0.3, "tensor": [[0.1, -0.14, 0.4], [-0.36, 0.68, -0.29], [0.29, -0.12, 0.13]]}], "infrared_active_frequencies_cm-1": [79, 100, 108, 109, 122, 126, 128, 135, 148, 160, 170, 179, 197, 214, 243, 244, 268, 269, 274, 274, 281, 293, 308, 353, 374, 412, 412, 416, 419, 428, 438, 446, 446, 454, 459, 467, 470, 490, 498], "permittivity_that_each_adds": [0.06, 0.0, 0.0, 0.0, 0.0, 0.0, 0.0, 0.01, 0.0, 0.0, 0.0, 0.0, 0.0, 0.0, 0.01, 0.09, 0.03, 0.02, 0.03, 0.03, 0.0, 0.01, 0.01, 0.0, 0.0, 0.01, 0.0, 0.0, 0.0, 0.0, 0.02, 0.0, 0.0, 0.0, 0.0, 0.0, 0.0, 0.0, 0.0], "other_optical_frequencies_cm-1": [], "highest_polar_longitudinal_frequency_cm-1": 498}, "structure": {"cell": {"a": 12.616, "b": 7.239, "c": 6.336, "beta": 119.44}, "sites": [["Cu", "2a", 0, 0, 0], ["Cu", "2a", 0.2878, 0, 0.5656], ["Cu", "2a", 0.5789, 0, 0.3892], ["P", "2a", 0.0808, 0, 0.4247], ["P", "2a", 0.4724, 0, 0.9547], ["P", "2a", 0.7988, 0, 0.6075], ["P", "4b", 0.018, 0.2535, 0.5199], ["P", "4b", 0.0679, 0.2624, 0.9092], ["P", "4b", 0.2573, 0.3433, 0.0419], ["P", "4b", 0.3245, 0.2651, 0.4191]], "relaxed_in": "r²SCAN", "starting_structure": "a calculated one from the Open Quantum Materials Database"}, "ground_state": {"method": "r²SCAN", "program": "dft", "energy_above_hull_meV_per_atom": 22, "magnetic_order": "none"}, "notes_on_the_results": {"notes": ["The k-mesh may be coarse for the vibrations. It wasn't refined further, since a small error in their forces would change the static permittivity by under 4%.", "The least direct gap is only 1.28 eV in r²SCAN, whose gaps are usually too narrow, so the electronic permittivity and the figures that grow with it may be too large. In our tests r²SCAN's ε∞ was 7% above measurement in GaAs, but 29% in Cu₂O, whose band edge has d states.", "Of the 0.37 that the ions add to the mean permittivity, 0.09 comes from the vibration at 244 cm⁻¹ (kinetic energy 95% P), 0.06 from that at 79 cm⁻¹ (90% Cu) and 0.03 from that at 274 cm⁻¹ (93% P). The polar vibrations' mean frequency, weighted by what each adds and taken over inverse squares, is 160 cm⁻¹.", "The lowest optical vibration's kinetic energy is 90% Cu, and the highest one's 100% P.", "The remaining notes are on the crystal's structure and ground state.", "At its size, the gap in r²SCAN is typically 20 to 40% too narrow, by our tests, and can be under half the real one."]}, "run_times": {"this_property": ["r²SCAN DFPT Γ-point phonons, permittivity and Born charges with their ground state (14 atoms, 105 k-points, 340-point k-mesh for the density and further k-points of its own for the field's response): 4.1 min on 16 vCPUs (Intel Xeon)."]}}